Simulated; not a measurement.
{"formula": "AgZnIn", "space_group": "P4/nmm", "property": "optical response and colour of a metal", "method": {"name": "r²SCAN", "program": "dft", "known_error": "In our tests on 21 metals, its reflectance near 633 nm missed the measured one by 4 percentage points in the median, but by 19 to 28 in copper, TiN and AuAl₂, and in an earlier test by 38 in VN."}, "notes": ["The spectrum is that of independent particles, without local fields or spin–orbit coupling. The free electrons' damping isn't calculated, but taken as 0.1 eV. The transitions between bands are smeared by 0.1 eV, and their lifetimes, which would smooth peaks and dips, are left out.", "A reflectance is a flat surface's at normal incidence, and the colour is that of its mirror reflection in daylight. They and ε are means over polarisations. The film is free-standing and has that mean ε, and the sunlight is AM1.5G. The sphere is far smaller than the wavelength, and a value for a range is a mean over photon energy.", "r²SCAN puts the filled d bands of Ag too high, so any transitions from them begin too low, in a true metal by some tenths of an eV.", "The lowest plasmon is taken as the first energy at which ε₁ rises through zero with an ε₂ under 2, or under 5 if that zero is sharp. The strongest peak of energy loss can lie far higher. Over 8 eV ε₁ often grazes zero, so the plasmon can be many eV wide, and another zero could have counted. Its energy hasn't been tested against measurement."], "values": {"unscreened_plasma_energy_of_free_electrons_eV": 7.28, "least_unscreened_plasma_energy_over_polarisations_eV": 5.2, "polarisation_of_plasmon_and_onset": "across c", "lowest_plasmon_eV": 10.07, "interband_onset_eV": null, "reflectance_percent": {"450 nm": 81, "550 nm": 83, "633 nm": 81, "650 nm": 80}, "permittivity_at_633_nm": {"ε1": -33, "ε2": 31}, "interband_ε2": {"0.5 eV": 70, "0.75 eV": 63, "1 eV": 48, "1.25 eV": 51, "1.5 eV": 47, "2 eV": 28, "3 eV": 8.5, "5 eV": 1.5}, "plasmonic_quality_−ε1/ε2_at_633_nm": 1.1, "colour_CIELAB": {"L*": 93, "a*": -1, "b*": 1, "C*": 2}, "sunlight_absorbed_by_an_opaque_piece_percent": 20, "daylight_through_a_10_nm_film_percent": 13, "width_of_hyperbolic_range_eV": 0.0, "absorption_of_a_small_sphere_in_water_um2_per_um3": {"400 to 700 nm": 6.7, "700 to 1350 nm": 2.2}, "mean_interband_ε2_from_800_to_2500_nm": 54}, "structure": {"origin_choice": 2, "cell": {"a": 3.76, "c": 8.132}, "sites": [["Ag", "2c", 0.25, 0.25, 0.2405], ["Zn", "2a", 0.75, 0.25, 0], ["In", "2c", 0.25, 0.25, 0.6198]], "relaxed_in": "r²SCAN", "starting_structure": "a calculated one from the Alexandria database"}, "ground_state": {"method": "r²SCAN", "program": "dft", "energy_above_hull_meV_per_atom": 60, "magnetic_order": "none"}, "notes_on_the_results": {"notes": ["The free electrons' plasma energy is 7.28 eV (8.1 across c and 5.2 along c). The plasmon is given for light polarised across c, where the crystal conducts best. With the transitions between bands, the lowest plasmon lies at 10.07 eV, where that polarisation's ε₁ rises through zero and ε₂, with the free electrons' part, is 1.0.", "Up to 8 eV, the mean ε₂ of the transitions between bands has a local peak of 1.8 at 6.4 eV. For light polarised across c, the ε₂ of the transitions between bands is already over 1 at 0.3 eV, the lowest energy that is looked at, so no onset is given. A clear window, in which it stays under 1 just above the plasmon, is looked for only where the plasmon lies under 5 eV.", "At 633 nm, depending on the polarisation, it reflects 84% across c and 76% along c, a contrast of 8 points.", "The absorption of a small sphere of it in water has no strong, clear peak between 0.5 and 5 eV, but rises to 311 μm² per μm³ by 5 eV. The sphere's plasmon needs ε₁ near −3.5 and a small ε₂.", "From 1.04 eV to 1.43 eV, ε₁ is negative for one polarisation and positive for another. But to count as hyperbolic it has to be larger in size than ε₂ in both, and no such range is 0.05 eV wide. Within that stretch it comes nearest at 1.20 eV, where ε is −43 + 56i across c and 5.3 + 52i along c."]}, "run_times": {"this_property": ["r²SCAN single point with independent-particle optics (6 atoms, 512 k-points, 80 bands, k·p interpolation between the k-points): 50 s on 4 vCPUs (AMD EPYC)."]}}